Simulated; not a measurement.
{"formula": "Sr4Hf3O10", "space_group": "Cmce", "property": "spin–orbit splittings at the band edges", "method": {"name": "r²SCAN with spin–orbit coupling", "program": "dft", "known_error": "In our tests on 11 semiconductors with no atom heavier than tellurium, r²SCAN's split-off energies were typically 5% under the measured ones (in Carrier and Wei, arXiv:cond-mat/0403409), while its gaps are usually too narrow, and its spin splittings have had only one test against measurement (Sakano et al., arXiv:1205.3005)."}, "notes": ["The bands, and so the gap, were made self-consistent with spin–orbit coupling, with no atom moved.", "The crystal has an inversion, which with time reversal keeps every level twofold, so no band's spins are split.", "The remaining notes are on the crystal's structure and ground state.", "The gap in r²SCAN is typically 20 to 30% too narrow, by our tests."], "caution": "The crystal's structure or ground state is in some doubt; see the notes after the results.", "values": {"r²SCAN_gap_without_the_coupling_eV": 4.81, "r²SCAN_gap_with_the_coupling_eV": 4.73, "valence_top_at": "Γ", "conduction_bottom_at": "Γ", "valence_spin_splitting_meV": 0, "valence_spin_splitting_coefficient_α_eV_Å": 0, "conduction_spin_splitting_meV": 0, "conduction_spin_splitting_coefficient_α_eV_Å": 0}, "structure": {"cell": {"a": 29.566, "b": 5.734, "c": 5.734}, "sites": [["Sr", "8d", 0.2943, 0, 0], ["Sr", "8d", 0.4303, 0, 0], ["Hf", "4a", 0, 0, 0], ["Hf", "8d", 0.141, 0, 0], ["O", "8d", 0.0702, 0, 0], ["O", "8d", 0.2114, 0, 0], ["O", "8f", 0, 0.195, 0.305], ["O", "16g", 0.1399, 0.2, 0.7]], "relaxed_in": "r²SCAN", "starting_structure": "a calculated one from the Alexandria database"}, "ground_state": {"method": "r²SCAN", "program": "dft", "energy_above_hull_meV_per_atom": 10, "magnetic_order": "none"}, "notes_on_the_results": {"notes": ["Without the coupling, neither edge is a threefold level that lies clear of the other bands, so no split-off energy is given.", "The remaining notes are on the crystal's structure and ground state.", "Learned potentials relaxed some other structures of this formula and put them higher, and DFT didn't calculate them, so one may still be lower."]}, "run_times": {"this_property": ["r²SCAN+SOC single point with band energies (34 atoms, 20 k-points, with a search for the band edges over many further k-points): 42 s on 16 vCPUs (AMD EPYC)."]}}